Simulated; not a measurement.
{"formula": "Eu4CmO(BO3)3", "space_group": "Cm", "property": "relaxed structure and formation energy", "method": {"name": "r²SCAN", "program": "dft", "known_error": "On compounds of Pa to Cm in our tests, with or without rVV10, it missed over 50 measured formation enthalpies by 0.07 to 0.08 eV per atom and 147 volumes by 2.2% on average."}, "notes": ["DFT took every step of the relaxation. No distortion of lower symmetry was looked for, except any that an order of spins or orbitals brings, so the crystal may be unstable against one.", "The values with spin–orbit coupling rest on a further run, with no atom moved and the spins started along c. All the others leave it out. With Pa to Cm we haven't tested the coupling's effect on the formation energy against measurement, and it can differ much between functionals and between programs.", "The hull is built from a list of measured and predicted phases of these elements, in the same method. Most of those were relaxed by a learned potential and then loosely by DFT, which in a few left the potential's cell as it was.", "In our tests the cohesive energies of Th to Cm missed by up to 1 eV per atom.", "The density takes Cm's mass number as 247.", "A label such as Eu1 counts that element's sites, in the structure's order.", "Our list of phases has no other structure of this formula, so none was compared.", "Nearly all the compounds of Cm from which the hull is built are copies of like elements' compounds, so a missing competing phase is likelier than usual.", "r²SCAN can make the volume of a compound of divalent Eu 5% too small.", "Curium has no stable isotope, so this crystal is radioactive.", "With spin–orbit coupling a gap in r²SCAN is usually too narrow, so it needn't be nearer the real one than the gap without.", "r²SCAN can choose the wrong magnetic order, or give one to a crystal that really has none."], "caution": "Some of these results are doubtful; see the notes after them.", "values": {"formation_energy_eV_per_atom": -3.081, "energy_above_hull_meV_per_atom": 22, "cohesive_energy_eV_per_atom": 6.39, "band_gap_eV": 0.11, "gap_is_direct": true, "least_direct_gap_eV": 0.11, "density_g_per_cm3": 6.84, "volume_Å3_per_atom": 14.12, "magnetic_order": "ferrimagnetic", "kind_of_order_is_decided_in_this_method": true, "net_moment_μB_per_formula_unit": 21.0, "formation_energy_with_spin_orbit_eV_per_atom": -3.075, "band_gap_with_spin_orbit_eV": 0.0, "dimensions_of_bonding": 3, "is_polar": true, "nearest_neighbours_Å": {"B–O": 1.38, "Cm–O": 2.31, "Eu–O": 2.44}, "neighbours": {"Eu1": "6 O at 2.44 to 2.50 Å and 4 Eu (1 at 3.64, 1 at 3.68 and 2 at 3.75 Å) [EuO₆ octahedron, angles 81 to 103°]", "Eu2": "8 O at 2.46 to 3.04 Å", "Cm": "6 O at 2.31 to 2.55 Å [CmO₆ octahedron, uneven bonds, angles 76 to 108°]", "B1 and B2": "3 O at 1.38 to 1.39 Å", "O1": "2 Cm at 2.31 Å and 2 Eu at 2.44 Å", "O2": "1 B at 1.38 Å, 2 Cm at 2.44 and 2.55 Å and 2 Eu at 3.04 Å", "O3 and O4": "1 B at 1.38 Å and 3 Eu at 2.46 to 2.56 Å", "O5": "1 B at 1.38 Å and 4 Eu at 2.50 to 2.84 Å", "O6": "1 B at 1.39 Å, 1 Cm at 2.41 Å and 2 Eu at 2.46 and 2.48 Å"}, "shortest_distances_of_other_pairs_Å": {"Eu–B": 2.9, "Cm–Cm": 3.75, "Eu–Cm": 3.95}, "lowest_mixture_of_other_formulas": [{"formula": "Eu5O(BO3)3", "space_group": "Cm", "share_of_atoms": 0.792, "formation_energy_eV_per_atom": -3.099, "structure_is_by_analogy": true}, {"formula": "CmBO3", "space_group": "C2/c", "share_of_atoms": 0.107, "formation_energy_eV_per_atom": -3.188, "structure_is_by_analogy": true}, {"formula": "Cm2O3", "space_group": "Ia-3", "share_of_atoms": 0.085, "formation_energy_eV_per_atom": -3.499, "structure_is_by_analogy": true}, {"formula": "EuB6", "space_group": "Pm-3m", "share_of_atoms": 0.015, "formation_energy_eV_per_atom": -0.55, "structure_is_from": "the Materials Project"}], "energy_above_that_mixture_meV_per_atom": 22}, "structure": {"cell": {"a": 8.401, "b": 16.496, "c": 3.747, "beta": 101.73}, "sites": [["Eu", "4b", 0, 0.1105, 0], ["Eu", "4b", 0.1142, 0.3175, 0.3204], ["Cm", "2a", 0.3624, 0, 0.6739], ["B", "2a", 0.7316, 0, 0.3712], ["B", "4b", 0.3064, 0.1928, 0.7533], ["O", "2a", 0.198, 0, 0.1001], ["O", "2a", 0.5633, 0, 0.2851], ["O", "4b", 0.1531, 0.1727, 0.5648], ["O", "4b", 0.3158, 0.4275, 0.4151], ["O", "4b", 0.3311, 0.2638, 0.9489], ["O", "4b", 0.4369, 0.1413, 0.7419]], "relaxed_in": "r²SCAN", "before_relaxation": {"source": "a guess, made by putting other elements into another crystal's structure, with its cell estimated from like compounds, by learned potentials and a fit to DFT's volumes", "space_group": "Cm", "cell": {"a": 8.412, "b": 16.621, "c": 3.685, "beta": 101.21}, "sites": [["Eu", "4b", 0, 0.1102, 0], ["Eu", "4b", 0.1131, 0.3177, 0.3238], ["Cm", "2a", 0.3651, 0, 0.6759], ["B", "2a", 0.7294, 0, 0.3722], ["B", "4b", 0.3048, 0.193, 0.7484], ["O", "2a", 0.2026, 0, 0.1031], ["O", "2a", 0.5612, 0, 0.2825], ["O", "4b", 0.1516, 0.173, 0.5604], ["O", "4b", 0.3123, 0.4276, 0.417], ["O", "4b", 0.3301, 0.265, 0.9357], ["O", "4b", 0.4339, 0.1404, 0.7443]]}}, "notes_on_the_results": {"notes": ["Through its 6 O, Eu1 shares edges with 5 Eu, and corners with 2 Eu (Eu–O–Eu 96 to 125°), 2 Cm and 5 B. Through its 8 O, Eu2 shares edges with 5 Eu, 2 Cm and 3 B, and corners with 6 Eu and 2 B. Through its 6 O, Cm shares edges with 4 Eu and 2 Cm, and corners with 4 Eu and 4 B. Through its 3 O, B1 shares edges with 2 Eu, and corners with 4 Eu and 2 Cm. Through its 3 O, B2 shares edges with 2 Eu, and corners with 5 Eu and 1 Cm.", "The formation energy is relative to distorted bcc Eu (antiferromagnetic in r²SCAN), antiferromagnetic distorted double hcp Cm, α-rhombohedral B and O₂ molecules.", "The relaxed crystal is itself among the listed phases, one built by analogy with a form of Ca₄SmB₃O₁₀.", "Going by its formulas, the lowest mixture of competing phases holds more trivalent Eu than the crystal does. r²SCAN binds that ion too weakly, and so puts the crystal too low against that mixture.", "The band gap is direct, at Γ. Both edges of the gap belong to the majority spin. The valence bands are as high at a point near k = (0.33, 0, 0), to within 0.01 eV. r²SCAN puts europium's filled 4f states too high, so the real gap may be much wider than r²SCAN's. Here k is in the reciprocal axes of the conventional cell.", "With spin–orbit coupling any gap is at most 0.05 eV."]}, "run_times": {"relaxation_and_ground_state": ["r²SCAN single point (18 atoms, 40 k-points, spin-polarised): 4.8 min on 4 vCPUs (Intel Xeon).", "r²SCAN single point, 28 runs (spin-polarised): from 34 s (36 atoms, 40 k-points, light settings) to 7.2 min (36 atoms, 42 k-points, light settings) on 16 vCPUs, summing to 56 min.", "r²SCAN relaxation, 2 runs (18 atoms, spin-polarised): 5.1 min (81 k-points, 9 steps) and 9.2 min (160 k-points, 8 steps) on 16 vCPUs (Intel Xeon).", "r²SCAN single point with band energies, 3 runs (18 atoms, spin-polarised): from 95 s (63 k-points, bands at 10 k-points) to 6.3 min (160 k-points, bands at 166 k-points) on 16 vCPUs (Intel Xeon), summing to 13 min.", "r²SCAN+SOC single point with band energies (18 atoms, 63 k-points, bands at 10 k-points): 8.2 min on 16 vCPUs (Intel Xeon).", "Together these used 25 vCPU-hours."]}}